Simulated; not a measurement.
{"formula": "WMoO6", "space_group": "Amm2", "property": "point defect", "of": {"defect": "Ta on Mo's site"}, "method": {"name": "r²SCAN supercell at one k-point, searched from several starting structures in PBEsol, relaxed in VASP, given its energies by single points in our DFT code, corrected for its size, and set against HSE06's band edges", "program": "VASP 6.6.1 for the supercells' structures, with our DFT code for their energies, our DFT code for the band edges and the permittivity, and pydefect 0.10.1 for the correction", "known_error": "Twenty-four acceptors' levels were 0.26 eV from measured ones on average, and mostly too deep; formation energies were 0.5 eV off for Schottky and Frenkel pairs, nearly all in halides, and a like calculation of neutral oxygen vacancies was 0.8 eV off. All those tests but the oxygen vacancies' had VASP's energies for the supercells, and not our DFT code's. The cells weren't relaxed again in our DFT code, which would usually change the energies only slightly."}, "notes": ["Charges from +3 to −1 were calculated, in a supercell of 64 atoms whose images lie 10.7 Å apart. There, at one mean-value k-point, away from Γ, VASP relaxed 16 defect structures with PBEsol, and then, with r²SCAN, the best at each charge that the defect held. A relaxation stops, often at its first step in the second functional, once it is predicted to gain under 4 meV more in the first or 8 meV in the second, and that gain is counted. One that runs out of steps may have up to 50 meV left. The size correction (after Kumagai and Oba) uses a static permittivity of 9 to 176 by axis.", "Where Ta has a partly filled d or f shell, its levels are less sure, since r²SCAN misplaces such a shell.", "Its structure at a charge of +1 isn't described here, and may differ by bonds that are broken or made. Only the nearest neighbours are listed, so longer bonds may be left out. In such a compound of Mo and W, HSE06's gap may be too wide as well as too narrow, and the levels' depths err with it. The edges' error also passes into the formation energies of charged states, and of those with a shallow or localised carrier.", "The remaining notes are on the crystal's structure and ground state.", "The gap in r²SCAN is typically 20 to 30% too narrow, by our tests."], "caution": "Some of these results are doubtful; see the notes after them.", "structure": {"cell": {"a": 7.364, "b": 5.512, "c": 5.559}, "sites": [["W", "2a", 0, 0, 0], ["Mo", "2b", 0.5, 0, 0.1482], ["O", "4c", 0.2509, 0, 0.0693], ["O", "4d", 0, 0.2455, 0.7965], ["O", "4e", 0.5, 0.2443, 0.3425]], "relaxed_in": "r²SCAN", "starting_structure": "a calculated one from the Materials Project"}, "values": {"host_band_gap_eV": 2.73, "stable_charges": null, "transition_levels": [{"charges": "+2/+1", "above_valence_band_eV": null, "below_conduction_band_eV": null}, {"charges": "+1/-1", "above_valence_band_eV": null, "below_conduction_band_eV": null}], "formation_energy_with_fermi_level_at_valence_band_top_eV": {"+2": null, "+1": null, "-1": 2.75}, "formation_energy_with_fermi_level_in_mid_gap_eV": 1.39, "growth_for_these_energies": {"favours_the_defect": "most", "chemical_potentials_from_elements_at_0_K_eV": {"Ta": -8.15, "Mo": -4.98}, "in_equilibrium_with": ["the phases into which the crystal would decompose, in its place", "O₂ gas at 1000 K and 1 bar", "solid WO₃ from the Materials Project", "solid Ta₂Mo₂O₁₁ from the Materials Project"]}, "unpaired_electrons": {"+2": null, "+1": 0, "-1": 0}}, "ground_state": {"method": "r²SCAN", "program": "our DFT code", "energy_above_hull_meV_per_atom": 7, "magnetic_order": "none"}, "notes_on_the_results": {"notes": ["Aligned by the mean electrostatic potential, HSE06's valence-band top lies 0.66 eV below r²SCAN's, and its conduction-band bottom 0.28 eV above r²SCAN's, whose gap is 1.79 eV with the supercell's settings. These values leave out spin–orbit coupling, which narrows the ground state's gap by 0.07 eV. Unless it is said below, a deep level stays put while those edges move, so its depth changes by that edge's shift.", "The formation energies and levels are from single points in our DFT code with r²SCAN, at the same k-point, on the structures that VASP relaxed: the perfect cell's and the defect's at charges of +3, +2, +1, 0 and −1, and also as the trapped hole distorts it. The elements' energies are our DFT code's too, as the chemical potentials are. The structures, the spins, the orbitals that decide which states count and the relaxation that follows a capture are VASP's. So are r²SCAN's own gap and band edges above.", "At a charge of −1, it has 6 O at 1.83 to 2.22 Å, where Mo had 6 O at 1.73 to 2.21 Å. At a charge of +2, with one unpaired electron and 88% of the atoms' spin on two O, it has 6 O at 1.85 to 2.15 Å, where Mo had 4 O at 1.73 to 1.89 Å, and lies 0.6 Å off the site, and one O atom has moved 1.3 Å off its site.", "These energies put the crystal 7 meV per atom above its competing phases of other formulas, which is within the functional's error, so it is taken as level with them, which narrows the chemical potentials' range or fixes them.", "The following capture's numbers are only for information, and aren't settled, since one of its two states is never stable. At a charge of 0 the defect can capture an electron from the conduction-band bottom, which frees 2.06 eV. The atoms then move, by 2.2 amu^½ Å in mass-weighted distance, and give 0.90 eV to phonons, so the emission peaks at 1.16 eV. Of that relaxation, 0.33 eV is the correction for the cell's size, mostly for the ions' polarisation beyond it. The motion and its forces are only those within the cell. By the forces that set off that motion, the phonons' mean energy is 67 meV, and so the Huang–Rhys factor is 13. That makes the band 0.58 eV wide at half its height in the cold, and 0.62 eV at 300 K. The two states' parabolas cross 0.38 eV up, which is the classical barrier to capture without light. Any error in HSE06's gap passes into these energies. This capture is at the level (0/−1), 0.66 eV above the valence-band top and 2.06 eV below the conduction-band bottom. That isn't among the levels above, since the state at a charge of 0 misses being stable by 0.39 eV where it comes nearest. In that state the hole traps itself. 56% of its orbital is on one O, with 29% in all on four more O nearby. The first O's bond to Ta, of 1.83 Å, lengthens by 0.11 Å, and its bond to Mo, of 2.04 Å, lengthens by 0.08 Å.", "A state at a charge of +3 isn't counted, since this method can't put a further, loosely held hole on the same footing as the trapped first one.", "The closed shell at a charge of +1 came out unstable beside a stable open one, from whose structure it wasn't started. So a lower form or spin of it may have been missed, and its energy and levels aren't settled.", "These numbers aren't settled, and are only for information. With the Fermi level at the valence-band top, the formation energy came out at 1.11 eV at a charge of +1.", "With the Fermi level at the valence-band top, the formation energy is 2.09 eV at a charge of 0. By these runs that charge is never stable.", "O₂ is taken as no richer than at 1000 K and 1 bar, and all else is at 0 K. With the Fermi level near enough to the valence-band top its energy is below zero, so it would form until it had pushed the Fermi level back.", "Another form of this crystal is 4 meV per atom lower, so this one may be unstable to a distortion that this supercell can't hold.", "With two or more holes, this defect may have a lower structure than the search found, since two O atoms can then bond, and not every pair was tried. So the values that this is likeliest to change aren't given, and the others are for the structures that were found."]}, "run_times": {"this_property": ["Our DFT code, r²SCAN single point, 8 runs: from 5 s (8 atoms, 72 k-points) to 55 s (64 atoms, 1 k-point, spin-polarised) on 4 vCPUs, summing to 4.1 min.", "Our DFT code, HSE06 single point with band energies (8 atoms, 72 k-points, bands at 2 k-points): 24 s on 16 vCPUs (AMD EPYC).", "Our DFT code, r²SCAN single point with band energies, 2 runs (8 atoms, 200 k-points): 11 s (bands at 4 k-points) and 14 s (bands at 18 k-points) on 4 vCPUs.", "Our DFT code, r²SCAN DFPT Γ-point phonons, permittivity and Born charges with their ground state (8 atoms, 128 k-points, further k-points of its own for the field's response): 18 s on 16 vCPUs (AMD EPYC).", "Our DFT code, r²SCAN DFPT Γ-point phonons with their ground state (8 atoms, 512 k-points): 22 s on 16 vCPUs (AMD EPYC).", "pydefect, finite-size charge corrections, 26 runs: 2 to 5 s each on 4 vCPUs (AMD EPYC), summing to 87 s.", "Its runs, timed or not, include those on the perfect crystal, and any on an element, but not those behind its hull of competing phases."]}}